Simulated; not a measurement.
{"formula": "Mg(HSeO3)2", "space_group": "P2_1/c", "property": "Seebeck coefficient against doping and temperature", "of": {"carriers": "holes"}, "method": {"name": "Boltzmann equation at a constant relaxation time, on HSE06's bands with spin–orbit coupling, as our own script fitted them to its levels and r²SCAN's", "program": "The DFT code and BoltzTraP2 26.3.1", "known_error": "In our only tests with gaps over 1 eV in r²SCAN, on three oxides and TiCoSb, whose gaps reach 2.2 eV, it fell short of all 14 measured coefficients, typically by a third. Our checks add no k-points between the lines that a note describes, so a value can occasionally be off by several times what they show, above all where many bands cross near an edge, as in a supercell."}, "notes": ["Each mass is that of one parabolic band with as many holes and the same conductivity or Seebeck coefficient.", "The values without an axis are for grains of all orientations side by side. In so low a symmetry the axes are the conductivity's principal ones, which are found anew at each doping and temperature.", "While one sign of carrier conducts, the coefficient depends on how the relaxation time changes with energy, and not on its length. The second set of values has scattering in proportion to the density of states, which in doped crystals missed measurements by more, nearly always falling short, and sometimes had the wrong sign.", "Doping only moves the Fermi level in the static crystal's bands, which is crude at 10²¹ per cm³. Phonon drag and polarons are left out, and whether the crystal can be so doped or so heated isn't calculated.", "The remaining notes are on the crystal's structure and ground state.", "The gap in r²SCAN is typically 20 to 30% too narrow, by our tests."], "caution": "Some of these results are doubtful; see the notes after them.", "values": {"net_doping_per_cm3": [1e+18, 1e+19, 1e+20, 1e+21], "seebeck_coefficient_microvolt_per_K": {"300 K": [771, 573, 375, 178], "600 K": [808, 610, 411, 210], "900 K": [826, 627, 428, 227]}, "seebeck_coefficient_with_scattering_by_density_of_states_microvolt_per_K": {"300 K": [742, 544, 346, 155], "600 K": [800, 601, 403, 204], "900 K": [833, 634, 436, 237]}, "seebeck_coefficient_by_axis_microvolt_per_K": {"best conducting": {"300 K": [779, 581, 382, 185], "600 K": [812, 614, 415, 213], "900 K": [825, 627, 428, 226]}, "second": {"300 K": [760, 561, 363, 165], "600 K": [797, 598, 400, 198], "900 K": [817, 619, 420, 219]}, "third": {"300 K": [768, 570, 373, 192], "600 K": [832, 633, 435, 237], "900 K": [862, 663, 465, 266]}}, "conductivity_over_relaxation_time_1e18_per_ohm_m_s": {"300 K": [0.0035, 0.035, 0.34, 3.2], "600 K": [0.0023, 0.023, 0.23, 2.2], "900 K": [0.0017, 0.017, 0.17, 1.6]}, "conductivity_over_relaxation_time_by_axis_1e18_per_ohm_m_s": {"best conducting": {"300 K": [0.0059, 0.059, 0.58, 5.6], "600 K": [0.0041, 0.041, 0.41, 3.9], "900 K": [0.003, 0.03, 0.3, 2.8]}, "second": {"300 K": [0.0039, 0.038, 0.38, 3.5], "600 K": [0.0023, 0.023, 0.23, 2.1], "900 K": [0.0016, 0.016, 0.16, 1.5]}, "third": {"300 K": [0.00065, 0.0065, 0.064, 0.57], "600 K": [0.00049, 0.0049, 0.049, 0.47], "900 K": [0.00041, 0.0041, 0.04, 0.39]}}, "fermi_level_below_the_valence_band_top_eV": {"300 K": [-0.18, -0.12, -0.06, 0.01], "600 K": [-0.41, -0.29, -0.17, -0.04], "900 K": [-0.65, -0.47, -0.29, -0.1]}, "conductivity_mass_in_electron_masses": {"300 K": [8.2, 8.2, 8.2, 8.8], "600 K": [12, 12, 12, 13], "900 K": [17, 17, 17, 18]}, "seebeck_mass_in_electron_masses": {"300 K": [8.6, 8.6, 8.5, 7.9], "600 K": [5.7, 5.7, 5.7, 5.2], "900 K": [4.4, 4.4, 4.3, 4.0]}, "highest_power_factor_over_relaxation_time_1e10_W_per_m_K2_s": {"300 K": 10, "600 K": 9.5, "900 K": 8.1}, "doping_at_that_power_factor_per_cm3": {"300 K": 1e+21, "600 K": 1e+21, "900 K": 1e+21}, "seebeck_coefficient_at_that_power_factor_microvolt_per_K": {"300 K": 182, "600 K": 210, "900 K": 227}, "gap_of_these_bands_eV": 5.94}, "structure": {"cell": {"a": 5.575, "b": 5.26, "c": 10.551, "beta": 120.91}, "sites": [["Mg", "2a", 0, 0, 0], ["H", "4e", 0.2965, 0.0394, 0.5273], ["Se", "4e", 0.3226, 0.6825, 0.3349], ["O", "4e", 0.1747, 0.5751, 0.7203], ["O", "4e", 0.2572, 0.7474, 0.4714], ["O", "4e", 0.314, 0.2166, 0.5675]], "relaxed_in": "r²SCAN", "starting_structure": "a measured one from the Crystallography Open Database"}, "ground_state": {"method": "r²SCAN", "program": "dft", "energy_above_hull_meV_per_atom": 0, "magnetic_order": "none"}, "notes_on_the_results": {"notes": ["The holes are so heavy that they may hop rather than move in bands, which the calculation assumes.", "The bands are r²SCAN's, corrected by a fit to HSE06's own levels at 38 k-points. Near the edges the fit misses a point that is left out of it by about 2 meV, on average.", "The bands have a gap of 5.94 eV, against a gap of 4.88 eV in r²SCAN with spin–orbit coupling.", "Within 0.3 eV of their top, the valence bands have maxima at the zone-boundary point k = (0.5, 0.5, 0) (one valley, shared by 2 bands). Here k is in the reciprocal axes of the conventional cell. Valleys with a barrier of under 15 meV between them count as one. Where two bands cross, the interpolation can make the crossing look like a valley.", "The sums count the calculated bands' states within 1.2 eV of the band edges, with BoltzTraP2's limit on the Fermi function's argument (fd._FD_XMAX) set to 60. For the second set, our script finds the mean squared velocity at each energy in bins of 0.005 meV, on up to eight randomly shifted k-meshes.", "BoltzTraP2 interpolated the bands from 351 k-points that symmetry leaves distinct, and misses further points near the edges by about 1 meV. The crystal's lattice planes lie up to 9.1 Å apart, so each k-point near a band edge was put on a line of 12 across the zone, at right angles to those planes. As a check, the sums were repeated with lines of half as many, and with a Fourier series that is smoother from one line to the next, each time with other random shifts. That changes the given tables of Seebeck coefficients and conductivities by 3% or less, with a coefficient's size taken as at least 86 μV/K and at most 500.", "The highest power factor is sought among the dopings of 10¹⁷ to 10²¹ per cm³ that give the coefficient the carriers' own sign, and leave the Fermi level within 0.5 eV of the gap. At 600 and 900 K it is still rising at one of those limits."]}, "run_times": {"this_property": ["r²SCAN+SOC single point with band energies, 4 runs (22 atoms, 36 k-points): from 18 s (bands at 8 k-points) to 44 s (bands at 49 k-points) on 16 vCPUs (Intel Xeon), summing to 2.1 min.", "Gaussian-process model of a hybrid's correction to the bands, 3 runs: 1 s each on 4 vCPUs (AMD EPYC), summing to 3 s.", "HSE06+SOC single point with band energies, 3 runs (22 atoms, 18 k-points, light settings): from 83 s (bands at 9 k-points) to 2.3 min (bands at 12 k-points) on 32 vCPUs (Intel Xeon), summing to 5.4 min.", "r²SCAN+SOC single point with band energies, 3 runs (22 atoms, 36 k-points): from 36 s (bands at 87 k-points) to 7.0 min (bands at 86 k-points) on 16 vCPUs (Intel Xeon), summing to 9.4 min.", "BoltzTraP2, band interpolation and Boltzmann transport, 3 runs (22 atoms, 15 bands): from 26 s to 29 s (both of those: 351 irreducible k-points) on 4 vCPUs (AMD EPYC), summing to 82 s.", "BoltzTraP2, band interpolation and search for valleys (22 atoms, 15 bands, 97 irreducible k-points): 2 s on 4 vCPUs (AMD EPYC).", "Together these used 6.0 vCPU-hours."]}}